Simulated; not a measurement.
{"formula": "LaAgAl2Si", "space_group": "Imm2", "property": "electric field gradients and quadrupole couplings", "method": {"name": "r²SCAN", "program": "dft", "known_error": "In our tests on 74 crystals, 83 quadrupole couplings of various elements lay typically 10% from the measured ones, and within 25% four times in five, though small ones can be far off."}, "notes": ["The gradients are for atoms at rest. Vzz is the tensor's principal value of largest size. A coupling is the size of eQVzz/h, for the isotope's tabulated quadrupole moment Q (Stone, IAEA, INDC(NDS)-0833, 2021). A site's number counts its element's sites in the structure's order."], "caution": "Some of these results are doubtful; see the notes after them.", "values": {"sites": {"La": {"Vzz_1e21_V_per_m2": 3.99, "asymmetry": 0.1, "isotope": "139La", "quadrupole_coupling_size_MHz": 19.9, "highest_NQR_line_MHz": 4.26}, "Ag": {"Vzz_1e21_V_per_m2": -4.68, "asymmetry": 0.2}, "Al1": {"Vzz_1e21_V_per_m2": -0.52, "asymmetry": 0.91, "Vzz_axis": "along a", "isotope": "27Al", "quadrupole_coupling_size_MHz": 1.84, "highest_NQR_line_MHz": 0.494}, "Al2": {"Vzz_1e21_V_per_m2": -1.69, "asymmetry": 0.67, "Vzz_axis": "along c", "isotope": "27Al", "quadrupole_coupling_size_MHz": 5.98, "highest_NQR_line_MHz": 1.67}, "Si": {"Vzz_1e21_V_per_m2": 1.09, "asymmetry": 0.54}}}, "structure": {"cell": {"a": 4.261, "b": 4.337, "c": 10.921}, "sites": [["La", "2a", 0, 0, 0], ["Ag", "2b", 0, 0.5, 0.2538], ["Al", "2a", 0, 0, 0.619], ["Al", "2b", 0, 0.5, 0.7569], ["Si", "2a", 0, 0, 0.3939]], "relaxed_in": "r²SCAN", "starting_structure": "a calculated one from the Alexandria database"}, "ground_state": {"method": "r²SCAN", "program": "dft", "energy_above_hull_meV_per_atom": 29, "magnetic_order": "none"}, "notes_on_the_results": {"notes": ["By Löwdin's projections, Al1's p orbital along the axis of Vzz holds 0.92 electrons, and the two across it 0.77 each on average; Al2's p orbital along the axis of Vzz holds 0.78 electrons, and the two across it 0.74 each on average. These counts move charge from anions to cations, so they compare only between sites with like neighbours, and to about 0.03 electron. In our tests an imbalance of under 0.2 electron followed the gradient poorly.", "At La, Ag and Si, a coarser mesh of k-points may change the gradient by up to a quarter, or by 0.04 × 10²¹ V/m² where it is small.", "Where the asymmetry is near 1, Vzz's sign and axis say little.", "The remaining notes are on the crystal's structure and ground state.", "The crystal lies 29 meV per atom above another structure of this formula, one built by analogy with a form of LaPtAl₂Si, in space group I4mm."]}, "run_times": {"this_property": ["r²SCAN single point with electric field gradients (5 atoms, 3,840 k-points): 13 s on 16 vCPUs (AMD EPYC).", "r²SCAN single point with electric field gradients (5 atoms, 1,944 k-points): 43 s on 4 vCPUs (Intel Xeon).", "r²SCAN single point (5 atoms, 864 k-points): 31 s on 4 vCPUs (Intel Xeon).", "Together these used 8.4 vCPU-minutes."]}}